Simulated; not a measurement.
{"formula": "Y2Ag2Al", "space_group": "Immm", "property": "electric field gradients and quadrupole couplings", "method": {"name": "r²SCAN", "program": "dft", "known_error": "In our tests on 74 crystals, none a known magnet or with a U, 83 quadrupole couplings lay typically 10% from the measured ones, but small ones can be far off, and in four salts with nearly degenerate d orbitals Fe's Mössbauer splittings were mostly 1.6 to 3 times too large."}, "notes": ["The gradients are for atoms at rest. Vzz is the tensor's principal value of largest size. A coupling is the size of eQVzz/h, for the isotope's tabulated quadrupole moment Q (Stone, IAEA, INDC(NDS)-0833, 2021).", "The gradients are those of the magnetic state, whose order, uneven filling of the orbitals or slight distortion can give a site a gradient or an asymmetry that the structure's symmetry forbids. Where it makes a site's atoms differ, the largest is given. An NQR line leaves out the hyperfine field of that order, which would split it."], "caution": "Some of these results are doubtful; see the notes after them.", "structure": {"cell": {"a": 4.421, "b": 5.838, "c": 8.821}, "sites": [["Y", "4i", 0, 0, 0.2994], ["Ag", "4g", 0, 0.2636, 0], ["Al", "2b", 0, 0.5, 0.5]], "relaxed_in": "r²SCAN", "starting_structure": "a calculated one from the Alexandria database"}, "values": {"sites": {"Y": {"Vzz_1e21_V_per_m2": -1.05, "asymmetry": 0.25}, "Ag": {"Vzz_1e21_V_per_m2": 9.34, "asymmetry": 0.36}, "Al": {"Vzz_1e21_V_per_m2": 0.89, "asymmetry": 0.05, "Vzz_axis": "along c", "isotope": "27Al", "quadrupole_coupling_size_MHz": 3.16, "highest_NQR_line_MHz": 0.947}}}, "ground_state": {"method": "r²SCAN", "program": "dft", "energy_above_hull_meV_per_atom": 59, "magnetic_order": "ferromagnetic", "kind_of_order_is_decided_in_this_method": false}, "notes_on_the_results": {"notes": ["By Löwdin's projections, Al's p orbital along the axis of Vzz holds 1.00 electrons, and the two across it 0.96 each on average. These counts move charge from anions to cations, so they compare only between sites with like neighbours, and to about 0.03 electron. In our tests an imbalance of under 0.2 electron followed the gradient poorly.", "At Y and Ag, a coarser mesh of k-points may change the gradient by up to a quarter, or by 0.04 × 10²¹ V/m² where it is small.", "The remaining notes are on the crystal's structure and ground state.", "The magnetic order is undecided, since the lowest states are too close to rank with confidence. DFT often gives a metal weak moments that the real one lacks, so this one's may not be real."]}, "run_times": {"this_property": ["r²SCAN single point with electric field gradients, 2 runs (5 atoms, spin-polarised): 14 s (1,600 k-points) and 77 s (4,000 k-points) on 16 vCPUs.", "r²SCAN single point (5 atoms, 864 k-points, spin-polarised): 82 s on 4 vCPUs (Intel Xeon).", "Together these used 30 vCPU-minutes."]}}